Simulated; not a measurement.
{"formula": "C13H13AgN4O3S", "space_group": "P-1", "property": "Bader charges", "method": {"name": "r²SCAN+rVV10, with Bader's analysis of the density", "program": "our DFT code", "known_error": "In our tests on over 100 crystals, our DFT code's and VASP's mean charges of an element differed by 0.01 e in the median, and by about 0.3 e at most, in perchlorates, where our DFT code's match a calculation with all the electrons."}, "notes": ["Sites are numbered by element in the order of the structure's list, and are given only where an element's atoms differ by 0.05 e or more.", "A Bader charge is not an oxidation state: in a salt it's usually smaller, and in an alloy it also counts how the atoms share the space.", "Our own script averages the atoms' charges, and gives any maximum of the density on a bond between two like atoms of a non-metal or metalloid to those atoms.", "The remaining notes are on the crystal's structure and ground state.", "r²SCAN+rVV10 puts Cu's and Ag's filled d levels too high, so such a compound's gap is typically 0.6 to 1.1 eV too narrow, and can close."], "values": {"mean_charges_e": {"Ag": 0.63, "C": 0.25, "O": -1.42, "N": -1.07, "H": 0.1, "S": 3.38}, "charges_of_unlike_sites_e": {"C1": 0.0, "C2": 0.55, "C3": -0.02, "C4": 0.69, "C5": 0.51, "C6": 0.0, "C7": -0.02, "C8": 0.49, "C9": -0.03, "C10": 0.57, "C11": -0.2, "C12": 0.0, "C13": 0.7, "N1": -1.31, "N2": -0.83, "N3": -1.3, "N4": -0.84, "H1": 0.15, "H2": 0.12, "H3": 0.09, "H4": 0.11, "H5": 0.08, "H6": 0.05, "H7": 0.11, "H8": 0.14, "H9": 0.12, "H10": 0.11, "H11": 0.08, "H12": 0.09, "H13": 0.04}, "mean_basin_volumes_Å3": {"Ag": 20.6, "C": 9.9, "O": 17.7, "N": 13.5, "H": 6.0, "S": 5.0}}, "structure": {"cell": {"a": 7.561, "b": 9.616, "c": 9.992, "alpha": 100.94, "beta": 90.21, "gamma": 104.96}, "sites": [["Ag", "2i", 0.1649, 0.0363, 0.4192], ["C", "2i", 0.0067, 0.2512, 0.1043], ["C", "2i", 0.0199, 0.1562, 0.192], ["C", "2i", 0.1183, 0.3948, 0.135], ["C", "2i", 0.1194, 0.7985, 0.0155], ["C", "2i", 0.1769, 0.7397, 0.4898], ["C", "2i", 0.2098, 0.6461, 0.5709], ["C", "2i", 0.2351, 0.4384, 0.2514], ["C", "2i", 0.2385, 0.3379, 0.3333], ["C", "2i", 0.3276, 0.7034, 0.6858], ["C", "2i", 0.3748, 0.9403, 0.6274], ["C", "2i", 0.4046, 0.2988, 0.881], ["C", "2i", 0.4155, 0.8533, 0.7142], ["C", "2i", 0.4567, 0.0862, 0.1683], ["O", "2i", 0.1235, 0.1453, 0.7207], ["O", "2i", 0.1618, 0.4094, 0.787], ["O", "2i", 0.3674, 0.3139, 0.6267], ["N", "2i", 0.1329, 0.1985, 0.3034], ["N", "2i", 0.2369, 0.9247, 0.0328], ["N", "2i", 0.2561, 0.8852, 0.5195], ["N", "2i", 0.3478, 0.9561, 0.1507], ["H", "2i", 0.0623, 0.9567, 0.8285], ["H", "2i", 0.0835, 0.7002, 0.3997], ["H", "2i", 0.1132, 0.4695, 0.0673], ["H", "2i", 0.1105, 0.7274, 0.0899], ["H", "2i", 0.1433, 0.5298, 0.5464], ["H", "2i", 0.323, 0.2724, 0.9667], ["H", "2i", 0.3248, 0.5484, 0.2804], ["H", "2i", 0.3261, 0.3665, 0.4259], ["H", "2i", 0.3495, 0.6314, 0.752], ["H", "2i", 0.437, 0.0575, 0.6465], ["H", "2i", 0.4508, 0.1567, 0.0957], ["H", "2i", 0.484, 0.2192, 0.8505], ["H", "2i", 0.4953, 0.4094, 0.9079], ["S", "2i", 0.2522, 0.2923, 0.7426]], "relaxed_in": "r²SCAN+rVV10", "starting_structure": "a measured one from the Crystallography Open Database"}, "ground_state": {"method": "r²SCAN+rVV10", "program": "our DFT code", "energy_above_hull_meV_per_atom": 281, "magnetic_order": "none"}, "run_times": {"this_property": ["Our DFT code, r²SCAN+rVV10 single point with Bader charges (70 atoms, 60 k-points): 44 s on 16 vCPUs (AMD EPYC)."]}}